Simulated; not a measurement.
{"formula": "Tl2CoGeO6", "space_group": "R3", "property": "orbital make-up of the electronic states", "method": {"name": "r²SCAN+U (U = 2.3 eV on Co), with Löwdin's projections of the states", "program": "our DFT code", "known_error": "In our tests on eleven compounds of Cr to Ni, VASP's U, which acts on other orbitals than our DFT code's, gave the d states 1 to 9 points more of the valence edge, in one made the lowest empty state another band's, and moved the d states' centre up by up to 0.4 eV and the anion's p down by up to 0.6 in the five where those were compared, while another choice of orbitals often changes a share by 10 to 60% of itself."}, "notes": ["Our DFT code projects the states on free atoms' orbitals, made orthogonal by Löwdin's method, and our own script averages over energy, so counts and shares are approximate.", "A shell's centre is the mean energy of the middle 80% of its filled states, over all its element's atoms, and its marks are the means around their 10% and 90% points. Its count includes its share of the bonds, so a formally empty shell has one too.", "What a shell has below the lowest energy that is counted, as in the 2s bands of N, O and F, is left out, so its count can be short.", "Energies are from the valence-band top, and states are counted down to −12 eV, or −17 for Tl 6s and Ge 4s. A shell may have gaps between its marks, so its centre is a mean and needn't be a level. Weight in a distant band can pull a mark far out, and the centre too.", "The U lowers the filled states of the shell that it acts on and raises the empty ones, so these figures depend on its size.", "The shares of the highest filled and the lowest empty state are means over any states that are degenerate with them. Those within 0.3 eV can differ, since a flatter band nearby can outweigh that state.", "The rest of the states lies in shells that aren't named, such as most elements' outer s, or in no orbital, as between the atoms. Most metals' empty p shells aren't projected on, so their neighbours' counts and shares take in part of that weight.", "These states are calculated without spin–orbit coupling, which would split Tl 6p.", "The remaining notes are on the crystal's structure and ground state.", "In our tests on oxides, the gap in r²SCAN with a U missed measured ones by 0.5 eV on average, and was about as often too wide as too narrow.", "r²SCAN+U can choose the wrong magnetic order, or give one to a crystal that really has none."], "caution": "The crystal's structure or ground state is in some doubt; see the notes after the results.", "structure": {"cell": {"a": 5.396, "c": 13.636}, "sites": [["Tl", "3a", 0, 0, 0], ["Tl", "3a", 0, 0, 0.4994], ["Co", "3a", 0, 0, 0.2334], ["Ge", "3a", 0, 0, 0.7291], ["O", "9b", 0.0113, 0.4011, 0.4689], ["O", "9b", 0.0755, 0.7107, 0.308]], "relaxed_in": "r²SCAN+U (U = 2.3 eV on Co)", "starting_structure": "a calculated one from the Alexandria database"}, "values": {"filled_shells": {"Tl 6s": {"electrons_per_atom": 0.8, "centre_eV": -5.83, "lower_mark_eV": -6.9, "upper_mark_eV": -3.4}, "Tl 6p": {"electrons_per_atom": 0.7, "centre_eV": -3.64, "lower_mark_eV": -6.0, "upper_mark_eV": -1.8}, "Co 3d": {"electrons_per_atom": 7.2, "centre_eV": -2.47, "lower_mark_eV": -5.2, "upper_mark_eV": -0.3}, "Ge 4s": {"electrons_per_atom": 0.6, "centre_eV": -7.89, "lower_mark_eV": -9.1, "upper_mark_eV": -5.4}, "Ge 4p": {"electrons_per_atom": 0.9, "centre_eV": -4.96, "lower_mark_eV": -7.3, "upper_mark_eV": -2.7}, "O 2p": {"electrons_per_atom": 5.0, "centre_eV": -2.98, "lower_mark_eV": -6.5, "upper_mark_eV": -1.0}}, "shares_within_0.3_eV_of_the_valence_band_top_percent": {"Co 3d": 59, "O 2p": 38, "Tl 6p": 1, "Tl 6s": 1, "the rest": 2}, "shares_within_0.3_eV_of_the_conduction_band_bottom_percent": {"O 2p": 32, "Tl 6s": 31, "Ge 4s": 5, "Tl 6p": 3, "the rest": 29}, "shares_of_the_highest_filled_state_percent": {"Co 3d": 55, "O 2p": 42, "Tl 6p": 1, "the rest": 2}, "shares_of_the_lowest_empty_state_percent": {"Tl 6s": 33, "O 2p": 27, "Ge 4s": 6, "the rest": 34}}, "ground_state": {"method": "r²SCAN+U", "program": "our DFT code", "energy_above_hull_meV_per_atom": 47, "magnetic_order": "antiferromagnetic"}, "notes_on_the_results": {"notes": ["The remaining notes are on the crystal's structure and ground state.", "The electrons with a U may settle in several states, and this is the lowest that a search found in this cell."]}, "run_times": {"this_property": ["Our DFT code, r²SCAN+U single point with density of states (20 atoms, 144 k-points, 880-point k-mesh for the density of states, spin-polarised): 12 min on 16 vCPUs (Intel Xeon)."]}}